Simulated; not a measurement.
{"reaction": "[WO₄]²⁻ + C₂H₄O₃ ⇌ [WO₂(C₂H₂O₃)(OH)₂]²⁻", "what": "Exchange of hydroxide, oxide or water for C₂H₄O₃, to give W(VI) with 1 × glycolate, at a net charge of −2", "ligand": {"name": "glycolate", "as_a_neutral_molecule": "C₂H₄O₃", "SMILES_without_its_movable_protons,_and_with_its_donors_numbered": "[O-:1]CC([O-:2])=[O:3]"}, "about": "An equilibrium in water at 25 °C and infinite dilution, of the sort that decides what wet etches, cleans and polishes dissolve and keep in solution. A complex here has one central atom, and is given in its lowest form found, with whatever number of bound waters that has. Ions and ligands are crossed to fill series, so many of these species would really precipitate, polymerise or react further, or form too slowly to be seen, and none of that is considered.", "series": ["Exchange of hydroxide, oxide or water for C₂H₄O₃, to give M(VI) with 1 × glycolate, at a net charge of −2", "Exchange of hydroxide, oxide or water for L, with a charge of 0, to give W(VI) with 1 × L, at a net charge of −2", "Exchange of hydroxide, oxide or water for C₂H₄O₃, to give W(VI) with n × glycolate, at a net charge of −2", "Exchange of hydroxide, oxide or water for C₂H₄O₃, to give W(VI) with 1 × glycolate, at a net charge of q"], "method": {"solvent": "There are two models of the water, both inside a continuum. The fuller one gives each solute 12 explicit outer waters, beyond any that are bound to its centre. The other has no outer waters. The continuum has no hydrogen bonds, and hydrates small or highly charged ions too weakly, so without outer waters a reaction that neutralises charge is often too favourable by many powers of ten.", "structures": "The learned potential OrbMol-v2, with a cheap continuum and corrections from DFT, searched the number of bound waters, the donors, the protons' places, the shape and the conformation. The lowest forms were then relaxed in B3LYP-D4 by PySCF, in C-PCM water with SMD's radii, with def2-SVP on H to F, def2-TZVP on heavier atoms (less the main groups' f functions), and diffuse functions on N, chalcogens and halogens. They were ranked by their free energy in ωB97M-V, the main method, less 8 kJ/mol for each bound water, which is our estimate of its gain from outer waters. The lowest was given outer waters, as were any close second and any likely form with one or two more bound waters, which may last only among outer ones. The lowest of those was then taken, by that method and the potential's vibrations, or by DFT's own where those were in doubt. It's used in every method. The model with no outer waters uses the form from which that cluster was begun, which needn't be its own lowest. Except under its clusters, a species is described below as it is with no outer waters.", "outer_waters": "The learned potential searched about 250 arrangements of the outer waters on that form, and B3LYP-D4 relaxed the whole of the likeliest cluster in which the solute keeps its protons and ligands. Its vibrations are from one-sided differences of DFT's forces, less the potential's estimate of their anharmonic error. A solute X has the chemical potential of X(H₂O)₁₂, less that of (H₂O)₁₂ at a twelfth of the liquid's concentration. One minimum so stands for the liquid's many arrangements. Bound waters may come off as it relaxes, which leaves more than 12 outer ones, and those further ones are subtracted at water's own chemical potential. The solute's conformation isn't searched again among the waters, so it may keep an inner hydrogen bond that they would really open. A free ligand, or an ion with only water's ligands, usually has the mean of two or three independent searches. Any CCSD(T) value with outer waters is ωB97M-V's, plus what CCSD(T) changes in the reaction without them, in which each proton is for this counted as H₃O⁺ less H₂O. There is none if a species has another form among the waters.", "free_energies": "All methods share the terms for nuclear motion: a rigid rotor with B3LYP-D4's unscaled harmonic vibrations, from differences of its forces, with Grimme's free-rotor entropy for modes under about 100 cm⁻¹. Small imaginary wavenumbers, which waters' nearly free turns often give, count as real. The terms include the spin's multiplicity and the symmetry number, which for a complex and its clusters is that of its donors on the nearest ideal polyhedron, halved if it's chiral and its ligand isn't. A linear complex has the whole molecule's, if that is larger. Other forms, conformers and orbital degeneracy aren't counted. Solutes are at 1 mol/L, and water is the pure liquid.", "stand_ins": "So it searched again, with a closed-shell element standing in for the centre, for the forms and outer waters of [WO₄]²⁻, and for the forms and outer waters of [WO₂(C₂H₂O₃)(OH)₂]²⁻. DFT relaxed both results with the real element, and the second was taken if it was clearly lower or a new form.", "energies": "Final energies are single points by PySCF, in the def2-TZVPD basis with density fitting, in SMD's continuum of water at 25 °C, with SMD18's radii for Br and I and at least 2 Å for each metal. Elements past Kr have def2's scalar-relativistic core potentials, and there is no other relativity, no spin–orbit coupling and no counterpoise correction. The second continuum is C-PCM, with 1.2 times the van der Waals radii (1.32 Å for H, and at least 2.4 Å for metals) and no surface tensions. The values in a vacuum are on the same structures. There most ions with two or more negative charges don't bind their last electrons, which only the basis holds in. CCSD(T) is a composite estimate of its basis limit in a vacuum, with ωB97M-V's solvation energy added: Hartree–Fock in quadruple zeta, MP2's correlation extrapolated from triple and quadruple zeta (both by PySCF), and Psi4's DLPNO-CCSD(T) less its local MP2 in triple zeta, with its normal cut-offs, but for a tight one on pairs and looser ones on triples. The bases are jun-cc-pV(n+d)Z for H, B to F and Al to Cl, cc-pwCVnZ for the d block, and aug-cc-pwCVnZ less its highest diffuse shell for the heavier p block, with core potentials from Cu on. The d block's outer cores and the heavier p block's d shells are correlated, and other cores are frozen. On 14 small reactions of ours, the local approximation was 0.014 eV (0.6% of their mean size) from canonical CCSD(T) on average, and at most 0.04 eV (3%), and bound every complex a little too weakly. The local approximation can err more for a metal's oxo ions than for other species. On seven such reactions it was within 0.04 eV of canonical CCSD(T) for four, and off by 1.0, 2.2 and 2.3 powers of ten for the rest, the last being for HMnO₄'s pKa with no outer waters, which it puts at −2.0 against the canonical −4.3 (about 50% off).", "water": "With outer waters, a water molecule's chemical potential is the step from (H₂O)₁₂ to (H₂O)₁₃, by the means of about 16 searches of each. Without them, it's that of one molecule in the continuum, at 55.34 mol/L.", "properties": "Charges, spins and Wiberg's bond orders are of ωB97M-V's orbitals in SMD, in intrinsic atomic orbitals that are built on the free atoms' Hartree–Fock orbitals. The frontier levels are that calculation's too, where the lowest empty one is often a diffuse state, and the dipole is about the centre of mass.", "tests": "Of 464 species that were searched again with twice the starts, 13 came out over 14 kJ/mol lower with outer waters, which is 2.5 powers of ten in a constant, and 13 as much higher. The largest fall was 25 kJ/mol. Of 925 searches of outer waters on ions that had several, 1 ended over 25 kJ/mol above their middle one, or the lower of two. Such a stray is left out, but wouldn't be noticed in a complex with a ligand, which nearly always has only one. In 189 reactions with no outer waters, ωB97M-V/def2-QZVPPD was 2.9 kJ/mol from the main method on average (4.2% of their free energies' mean size). In 189 reactions with no outer waters, ωB97M-V by Psi4 was 0.9 kJ/mol from the main method on average (1.3% of their free energies' mean size).", "runs": "The runs below include those on rival forms, whose warnings needn't apply to the forms that are used."}, "results": [{"model": "with 12 outer waters", "equation": "[WO₄]²⁻ + C₂H₄O₃ ⇌ [WO₂(C₂H₂O₃)(OH)₂]²⁻", "known_error": "We found too few measured constants of this sort to check it. As a rough guide, this is the check of our binding constants. Against 553 binding constants that were measured, or follow from measured constants, ωB97M-V's values with 12 outer waters were 2.5 powers of ten off on average (50% of their mean size), with a mean error of +1.8.", "scatter": "Independent searches of one solute's outer waters scatter by about 6 kJ/mol, which here is a standard deviation of about 1.3 in the value.", "log₁₀ K of exchange": {"ωB97M-V": 5.3, "PBE0-D3(BJ)": 2.3, "r²SCAN-D4": 4.4, "CCSD(T)": 3.7}, "agreement": "The 4 methods agree in sign, and span 3.0, or 57% of ωB97M-V's value. They share the structures and the model of the water, whose errors aren't in that spread."}, {"model": "with no outer waters", "equation": "[WO₄]²⁻ + C₂H₄O₃ ⇌ [WO₂(C₂H₂O₃)(OH)₂]²⁻", "known_error": "We found too few measured constants of this sort to check it. As a rough guide, this is the check of our binding constants. Against 553 binding constants that were measured, or follow from measured constants, ωB97M-V's values with no outer waters were 9.3 powers of ten off on average (185% of their mean size), with a mean error of +9.3.", "log₁₀ K of exchange": {"ωB97M-V": 5.3, "PBE0-D3(BJ)": 3.5, "r²SCAN-D4": 5.6, "LC-ωPBE-D3(BJ)": 5.3, "CCSD(T)": 3.7}, "agreement": "The 5 methods agree in sign, and span 2.1, or 40% of ωB97M-V's value. They share the structures and the model of the water, whose errors aren't in that spread.", "in_another_continuum": {"ωB97M-V in C-PCM": 8.5}}], "free_energy's_parts_kJ_per_mol": {"ωB97M-V energy in a vacuum": -213.5, "ωB97M-V SMD solvation": 143.9, "B3LYP-D4 nuclear motion, with spin and symmetry": 39.6, "total with no outer waters": -30.0, "ωB97M-V change to the model with outer waters": 0.0, "total with 12 outer waters": -30.1}, "species": [{"species": "[WO₄]²⁻", "spin": "singlet", "coordination_number": 4, "shape": "tetrahedral", "bonds_to_the_centre": [{"donor": "O", "B3LYP-D4_lengths_Å": [1.795, 1.795, 1.795, 1.795], "ωB97M-V_bond_orders": [1.31, 1.31, 1.31, 1.31]}], "ωB97M-V_charges_e": {"W": 1.99, "O, on average": -1.0}, "ωB97M-V_levels_eV": {"highest filled": -9.658, "lowest empty": 1.085}, "ωB97M-V_dipole_D": 0.0, "ωB97M-V_SMD_solvation_energy_kJ_per_mol": -933.3, "CCSD_T1_diagnostic": 0.0237, "B3LYP-D4_zero_point_energy_kJ_per_mol": 28.0, "B3LYP-D4_symmetric_stretch_of_the_bonds_to_the_centre_cm⁻¹": 911, "symmetry_number": 12, "searched": {"relaxations by the learned potential": 528, "constitutions ranked by DFT": 23, "forms that DFT began to relax": 11}, "its_clusters_with_outer_waters": [{"hydrogen_bonds_given_to_the_outer_waters": 0, "hydrogen_bonds_taken_from_them": 8, "ωB97M-V_charge_on_them_e": -0.57, "B3LYP-D4_bonds_to_the_centre_Å": {"O": [1.791, 1.792, 1.795, 1.796]}, "ωB97M-V_chemical_potential_less_that_with_no_outer_waters_kJ_per_mol": -34.4}, {"hydrogen_bonds_given_to_the_outer_waters": 0, "hydrogen_bonds_taken_from_them": 8, "ωB97M-V_charge_on_them_e": -0.56, "B3LYP-D4_bonds_to_the_centre_Å": {"O": [1.782, 1.79, 1.794, 1.812]}, "ωB97M-V_chemical_potential_less_that_with_no_outer_waters_kJ_per_mol": -26.1}, {"hydrogen_bonds_given_to_the_outer_waters": 0, "hydrogen_bonds_taken_from_them": 9, "ωB97M-V_charge_on_them_e": -0.61, "B3LYP-D4_bonds_to_the_centre_Å": {"O": [1.78, 1.789, 1.802, 1.805]}, "ωB97M-V_chemical_potential_less_that_with_no_outer_waters_kJ_per_mol": -30.8}]}, {"species": "C₂H₄O₃", "spin": "singlet", "the_ligands'_movable_protons_are_on": {"alcohol O": 1, "carboxyl O": 1}, "most_positive_proton": {"on": "O", "ωB97M-V_charge_e": 0.424, "B3LYP-D4_bond_length_Å": 0.982}, "ωB97M-V_most_negative_donor's_charge_e": -0.62, "ωB97M-V_levels_eV": {"highest filled": -10.455, "lowest empty": 0.948}, "ωB97M-V_dipole_D": 5.84, "ωB97M-V_SMD_solvation_energy_kJ_per_mol": -55.4, "CCSD_T1_diagnostic": 0.0144, "B3LYP-D4_zero_point_energy_kJ_per_mol": 174.5, "symmetry_number": 1, "searched": {"relaxations by the learned potential": 132, "constitutions ranked by DFT": 1, "forms that DFT began to relax": 4}, "its_clusters_with_outer_waters": [{"hydrogen_bonds_given_to_the_outer_waters": 2, "hydrogen_bonds_taken_from_them": 3, "ωB97M-V_charge_on_them_e": 0.04, "ωB97M-V_chemical_potential_less_that_with_no_outer_waters_kJ_per_mol": 9.9}, {"hydrogen_bonds_given_to_the_outer_waters": 2, "hydrogen_bonds_taken_from_them": 3, "ωB97M-V_charge_on_them_e": 0.03, "ωB97M-V_chemical_potential_less_that_with_no_outer_waters_kJ_per_mol": 11.9}, {"hydrogen_bonds_given_to_the_outer_waters": 2, "hydrogen_bonds_taken_from_them": 4, "ωB97M-V_charge_on_them_e": 0.0, "ωB97M-V_chemical_potential_less_that_with_no_outer_waters_kJ_per_mol": 14.1}]}, {"species": "[WO₂(C₂H₂O₃)(OH)₂]²⁻", "spin": "singlet", "coordination_number": 6, "shape": "distorted octahedral", "opposite_each_other": ["O and alcohol O of C₂H₂O₃", "O and carboxyl O of C₂H₂O₃", "OH and OH"], "bonds_to_the_centre": [{"donor": "alcohol O of C₂H₂O₃", "B3LYP-D4_lengths_Å": [2.027], "ωB97M-V_bond_orders": [0.57]}, {"donor": "carboxyl O of C₂H₂O₃", "B3LYP-D4_lengths_Å": [2.308], "ωB97M-V_bond_orders": [0.25]}, {"donor": "O", "B3LYP-D4_lengths_Å": [1.758, 1.764], "ωB97M-V_bond_orders": [1.54, 1.54]}, {"donor": "OH", "B3LYP-D4_lengths_Å": [1.998, 1.998], "ωB97M-V_bond_orders": [0.65, 0.65]}], "ωB97M-V_charges_e": {"W": 2.04, "C₂H₂O₃": -1.37, "OH, on average": -0.52, "O, on average": -0.81}, "most_positive_proton": {"on": "O", "ωB97M-V_charge_e": 0.388, "B3LYP-D4_bond_length_Å": 0.968}, "ωB97M-V_levels_eV": {"highest filled": -9.445, "lowest empty": 1.03}, "ωB97M-V_dipole_D": 7.37, "ωB97M-V_SMD_solvation_energy_kJ_per_mol": -844.8, "CCSD_T1_diagnostic": 0.0213, "B3LYP-D4_zero_point_energy_kJ_per_mol": 200.8, "symmetry_number": 1, "searched": {"relaxations by the learned potential": 352, "constitutions ranked by DFT": 64, "forms that DFT began to relax": 18}, "other_forms": [{"form": "[WO₃(C₂H₂O₃)]²⁻", "spin": "singlet", "shape": "trigonal bipyramidal", "donors": {"alcohol O of C₂H₂O₃": 1, "carboxyl O of C₂H₂O₃": 1, "O": 3}, "free_energy_above_it_with_no_outer_waters_kJ_per_mol": {"ωB97M-V": -11.0, "PBE0-D3(BJ)": -18.1, "r²SCAN-D4": -10.7, "LC-ωPBE-D3(BJ)": -12.4}}, {"form": "[WO₃(C₂H₂O₃)(H₂O)]²⁻", "spin": "singlet", "shape": "octahedral", "donors": {"alcohol O of C₂H₂O₃": 1, "carboxyl O of C₂H₂O₃": 1, "O": 3, "H₂O": 1}, "free_energy_above_it_with_no_outer_waters_kJ_per_mol": {"ωB97M-V": 7.6, "PBE0-D3(BJ)": 5.2, "r²SCAN-D4": 5.9, "LC-ωPBE-D3(BJ)": 9.5}}], "B3LYP-D4_harmonic_wavenumbers_cm⁻¹": "60 84 136 169 187 204 234 236 271 292 311 336 343 349 470 508 543 558 569 718 749 758 837 903 934 1016 1137 1241 1332 1401 1433 1618 2992 3034 3805 3806", "B3LYP-D4_atoms_Å": "W 0.000 0.000 0.000; O -0.538 -1.860 -0.599; C -1.474 -2.658 0.059; C -2.033 -1.954 1.296; O -1.561 -0.785 1.509; O -2.884 -2.521 2.010; H -2.326 -2.911 -0.601; H -1.029 -3.618 0.386; O -1.653 0.604 -0.945; O 1.145 0.293 -1.302; O 1.244 -0.937 1.252; O 0.018 1.456 0.996; H -2.013 -0.056 -1.556; H 1.393 -1.866 1.024", "forms_compared_with_outer_waters": {"about": "Each is from its own search, and as DFT left it. Their free energies are by ωB97M-V and the learned potential's vibrations, and are unsure by about 10 kJ/mol. ", "forms": [{"form": "[WO₂(C₂H₂O₃)(OH)₂]²⁻", "spin": "singlet", "shape": "octahedral", "donors": {"alcohol O of C₂H₂O₃": 1, "carboxyl O of C₂H₂O₃": 1, "OH": 2, "O": 2}, "free_energy_kJ_per_mol": 0}, {"form": "[WO₃(C₂H₂O₃)]²⁻", "spin": "singlet", "shape": "trigonal bipyramidal", "donors": {"alcohol O of C₂H₂O₃": 1, "carboxyl O of C₂H₂O₃": 1, "O": 3}, "free_energy_kJ_per_mol": 13}]}, "its_clusters_with_outer_waters": [{"hydrogen_bonds_given_to_the_outer_waters": 2, "hydrogen_bonds_taken_from_them": 8, "ωB97M-V_charge_on_them_e": -0.46, "B3LYP-D4_bonds_to_the_centre_Å": {"alcohol O of C₂H₂O₃": [2.099], "carboxyl O of C₂H₂O₃": [2.271], "O": [1.757, 1.76], "OH": [1.955, 2.001]}, "ωB97M-V_chemical_potential_less_that_with_no_outer_waters_kJ_per_mol": -18.5}], "the_first_cluster's_B3LYP-D4_atoms_Å": "W 0.000 0.000 0.000; O 0.328 -2.034 -0.399; C -0.605 -3.009 -0.018; C -1.643 -2.427 0.929; O -1.532 -1.187 1.183; O -2.548 -3.161 1.394; H -1.141 -3.416 -0.894; H -0.114 -3.861 0.487; O -1.394 -0.121 -1.365; O 1.316 0.551 -1.025; O 1.108 -0.377 1.623; O -0.682 1.444 0.740; H -1.314 -0.754 -2.125; H 1.597 -1.214 1.619; O 0.249 3.992 0.053; H -0.116 3.105 0.264; H 1.062 4.046 0.605; O -3.505 -5.016 -0.380; H -2.834 -5.697 -0.539; H -3.114 -4.431 0.313; O -4.793 -1.594 1.520; H -5.569 -2.169 1.453; H -4.023 -2.209 1.591; O -1.415 -1.840 -3.480; H -2.123 -2.435 -3.137; H -0.561 -2.313 -3.363; O 2.784 -2.736 0.435; H 2.936 -3.684 0.308; H 1.872 -2.562 0.080; O -4.080 -0.723 -1.065; H -3.133 -0.450 -1.040; H -4.318 -0.969 -0.143; O 3.040 1.461 2.274; H 3.817 1.203 1.723; H 2.326 0.822 2.030; O 5.190 0.806 0.649; H 5.823 0.215 1.084; H 4.729 0.238 -0.025; O 2.551 4.042 1.629; H 2.706 3.093 1.883; H 2.399 4.504 2.467; O 1.148 -2.713 -2.883; H 0.930 -2.449 -1.951; H 1.359 -3.657 -2.831; O -3.653 -3.098 -2.434; H -3.572 -3.803 -1.753; H -3.872 -2.280 -1.924; O 3.793 -0.687 -1.141; H 3.568 -1.496 -0.628; H 2.934 -0.208 -1.184"}], "run_times": ["a search by a learned potential (OrbMol-v2, with a cheap continuum), with single points by B3LYP-D4 in C-PCM water in PySCF, 3 runs (3 to 14 atoms): 18 to 80 s each on 8 vCPUs (AMD EPYC).", "relaxation of the likeliest forms by B3LYP-D4 in C-PCM water, in PySCF, 6 runs (3 to 9 atoms): 17 to 101 s each on 4 vCPUs (AMD EPYC).", "a search by a learned potential (OrbMol-v2, with a cheap continuum), with single points and forces by B3LYP-D4 in C-PCM water in PySCF, 2 runs (14 to 20 atoms): 142 to 546 s each on 8 vCPUs (AMD EPYC).", "a search by a learned potential (OrbMol-v2, with a cheap continuum and a closed-shell stand-in for the centre), with single points by B3LYP-D4 in C-PCM water in PySCF (14 atoms): 41 s on 8 vCPUs (AMD EPYC).", "a search by a learned potential (OrbMol-v2, with a cheap continuum and a closed-shell stand-in for the centre), with single points and forces by B3LYP-D4 in C-PCM water in PySCF, 2 runs (14 to 20 atoms): 165 to 567 s each on 8 vCPUs (AMD EPYC).", "vibrations by B3LYP-D4 in C-PCM water, in PySCF, 4 runs (3 to 11 atoms): 5 to 341 s each on 4 vCPUs (AMD EPYC).", "def2-TZVPD single points in PySCF, in four functionals in SMD water, and in ωB97M-V also in C-PCM and a vacuum, 10 runs (3 to 14 atoms): 11 to 573 s each on 4 vCPUs (AMD EPYC).", "a search for forms with more bound waters by a learned potential (OrbMol-v2, with a cheap continuum), with single points by B3LYP-D4 in C-PCM water in PySCF, 2 runs (11 to 17 atoms): 37 to 42 s each on 8 vCPUs (AMD EPYC).", "a search of outer waters by a learned potential (OrbMol-v2, with a cheap continuum), 8 runs (41 to 50 atoms): 595 to 871 s each on 32 vCPUs (AMD EPYC, Intel Xeon).", "relaxation with outer waters by B3LYP-D4 in C-PCM water, in PySCF, 13 runs (41 to 50 atoms): 409 to 1,363 s each on 16 vCPUs (AMD EPYC, Intel Xeon).", "a search of outer waters by a learned potential (OrbMol-v2, with a cheap continuum), with a closed-shell stand-in for the centre, 5 runs (41 to 50 atoms): 392 to 1,078 s each on 32 vCPUs (AMD EPYC, Intel Xeon).", "vibrations with outer waters by B3LYP-D4 in C-PCM water, in PySCF, 8 runs (41 to 50 atoms): 1,348 to 2,309 s each on 32 vCPUs (AMD EPYC).", "def2-TZVPD single points in PySCF, in three functionals in SMD water, 8 runs (41 to 50 atoms): 509 to 1,423 s each on 16 vCPUs (AMD EPYC, Intel Xeon).", "relaxation of the likeliest forms by B3LYP-D4 in C-PCM water, in PySCF, 2 runs (17 atoms): 431 to 466 s each on 8 vCPUs (AMD EPYC).", "vibrations by B3LYP-D4 in C-PCM water, in PySCF, 2 runs (14 atoms): 176 to 210 s each on 16 vCPUs (AMD EPYC)."]}